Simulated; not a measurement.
{"formula": "RbSr2CoO4", "space_group": "Cmcm", "property": "altermagnetism and spin splitting", "method": {"name": "r²SCAN+U (U = 2.3 eV on Co)", "program": "dft", "known_error": "Its classing of a given order agreed with a second analysis for all 137 antiferromagnets in our tests, so it is as sure as the calculated order and structure."}, "notes": ["The remaining notes are on the crystal's structure and ground state.", "In our tests on oxides, the gap in r²SCAN with a U missed measured ones by 0.5 eV on average, and was about as often too wide as too narrow.", "r²SCAN+U can choose the wrong magnetic order, or give one to a crystal that really has none."], "structure": {"cell": {"a": 3.539, "b": 12.776, "c": 12.348}, "sites": [["Rb", "4c", 0, 0.0791, 0.25], ["Sr", "8f", 0, 0.3717, 0.0405], ["Co", "4c", 0, 0.8079, 0.25], ["O", "4a", 0, 0, 0], ["O", "4c", 0, 0.384, 0.25], ["O", "8f", 0, 0.2538, 0.619]], "relaxed_in": "r²SCAN+U (U = 2.3 eV on Co)", "starting_structure": "a calculated one from the Alexandria database"}, "values": {"is_altermagnet": false, "largest_spin_moment_within_a_sphere_μB": 2.72}, "ground_state": {"method": "r²SCAN+U", "program": "dft", "energy_above_hull_meV_per_atom": 21, "magnetic_order": "antiferromagnetic"}, "notes_on_the_results": {"notes": ["In the calculated order, spins are opposed in all of the Co–Co pairs at 3.54 Å. The real crystal's pattern can be another.", "It isn't an altermagnet, since a translation takes one spin's atoms to the other's, which makes the two spins' bands the same at every k-point. None of the orders that were searched is one."]}}